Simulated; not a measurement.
{"formula": "ScNi6B4", "space_group": "I-42m", "property": "plasma frequency and Fermi velocity", "method": {"name": "r²SCAN", "program": "The DFT code and BoltzTraP2 26.3.1", "known_error": "In our tests on 28 metals, its plasma frequencies missed the measured ones by 13% in the median and were mostly too high, most of all in the magnets Fe and FeSn, at 1.7 and 2.6 times the measured."}, "notes": ["BoltzTraP2 interpolated the bands from 452 irreducible k-points. The sums over the Fermi surface are at 300 K, without spin–orbit coupling. The plasma frequency is Drude's, unscreened. All electrons are taken to have one mean free path λ, which isn't calculated. Correlations that make electrons heavier are left out."], "values": {"plasma_frequency_eV": 2.53, "rms_fermi_velocity_1e5_m_per_s": 2.25, "resistivity_times_mean_free_path_1e-16_ohm_m2": 19.4, "lowest_plasma_frequency_eV": 1.77, "highest_plasma_frequency_eV": 2.84, "resistivity_times_mean_free_path_along_best_axis_1e-16_ohm_m2": 15.7, "resistivity_times_mean_free_path_along_worst_axis_1e-16_ohm_m2": 36.1}, "structure": {"cell": {"a": 5.185, "c": 7.72}, "sites": [["Sc", "2a", 0, 0, 0], ["Ni", "4c", 0, 0.5, 0], ["Ni", "8i", 0.2019, 0.2019, 0.2817], ["B", "8i", 0.1385, 0.1385, 0.5691]], "relaxed_in": "r²SCAN", "starting_structure": "a calculated one from the Alexandria database"}, "ground_state": {"method": "r²SCAN", "program": "dft", "energy_above_hull_meV_per_atom": 116, "magnetic_order": "none"}, "notes_on_the_results": {"notes": ["The plasma frequency is 2.84 eV in the ab plane and 1.77 along c, with a root mean square of 2.53. On their own k-mesh, these sums have 0.46 states per eV and atom at the Fermi level.", "The resistivity times λ is 15.7 × 10⁻¹⁶ Ω m² in the ab plane and 36.1 along c, with a harmonic mean of 19.4."]}, "run_times": {"this_property": ["r²SCAN single point with band energies (11 atoms, 432 k-points, bands at 75 k-points): 26 s on 4 vCPUs (Intel Xeon).", "r²SCAN single point with band energies, 4 runs (11 atoms, 432 k-points): from 18 s (bands at 180 k-points) to 27 s (bands at 320 k-points) on 16 vCPUs (Intel Xeon), summing to 89 s.", "BoltzTraP2, band interpolation and Boltzmann transport, 3 runs (11 atoms, 4 bands): from 4 s (452 irreducible k-points) to 5 s (180 irreducible k-points) on 4 vCPUs (AMD EPYC), summing to 14 s.", "Together these used 26 vCPU-minutes."]}}